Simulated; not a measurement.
{"formula": "Mg5CdS6", "space_group": "C2/m", "property": "spin–orbit splittings at the band edges", "method": {"name": "r²SCAN with spin–orbit coupling", "program": "dft", "known_error": "In our tests on 11 semiconductors with no atom heavier than tellurium, r²SCAN's split-off energies were typically 5% under the measured ones (in Carrier and Wei, arXiv:cond-mat/0403409), while its gaps are usually too narrow, and its spin splittings have had only one test against measurement (Sakano et al., arXiv:1205.3005)."}, "notes": ["The bands, and so the gap, were made self-consistent with spin–orbit coupling, with no atom moved.", "The crystal has an inversion, which with time reversal keeps every level twofold, so no band's spins are split.", "Coordinates of k are in the reciprocal axes of the conventional cell.", "The remaining notes are on the crystal's structure and ground state.", "The gap in r²SCAN is typically 20 to 30% too narrow, by our tests."], "values": {"r²SCAN_gap_without_the_coupling_eV": 2.65, "r²SCAN_gap_with_the_coupling_eV": 2.65, "valence_top_at": "zone-boundary point k = (0, 1, 0)", "conduction_bottom_at": "zone-boundary point k = (0.5, 0.5, −0.5)", "valence_spin_splitting_meV": 0, "valence_spin_splitting_coefficient_α_eV_Å": 0, "conduction_spin_splitting_meV": 0, "conduction_spin_splitting_coefficient_α_eV_Å": 0}, "structure": {"cell": {"a": 6.436, "b": 11.142, "c": 6.434, "beta": 109.55}, "sites": [["Mg", "2a", 0, 0, 0], ["Mg", "4g", 0, 0.3348, 0], ["Mg", "4h", 0, 0.1674, 0.5], ["Cd", "2d", 0, 0.5, 0.5], ["S", "4i", 0.244, 0, 0.7563], ["S", "8j", 0.2449, 0.1704, 0.2468]], "relaxed_in": "r²SCAN", "starting_structure": "a calculated one from the Alexandria database"}, "ground_state": {"method": "r²SCAN", "program": "dft", "energy_above_hull_meV_per_atom": 26, "magnetic_order": "none"}, "notes_on_the_results": {"notes": ["Without the coupling, neither edge is a threefold level that lies clear of the other bands, so no split-off energy is given."]}, "run_times": {"this_property": ["r²SCAN+SOC single point with band energies (12 atoms, 36 k-points, with a search for the band edges over many further k-points): 73 s on 16 vCPUs (AMD EPYC)."]}}